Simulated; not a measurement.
{"formula": "Cs2MgTiS4", "space_group": "Fddd", "property": "band gap", "method": {"name": "HSE06, without phonons or spin–orbit coupling, but for the values that name the coupling", "program": "dft", "known_error": "In our tests on 150 semiconductors to which it gave 1 to 4 eV, HSE06 missed the measured gap by 0.3 eV on average, and was up to about 1 eV too narrow in ionic ones."}, "structure": {"origin_choice": 2, "cell": {"a": 5.964, "b": 13.817, "c": 24.51}, "sites": [["Cs", "16g", 0.125, 0.125, 0.3008], ["Mg", "8a", 0.125, 0.125, 0.125], ["Ti", "8b", 0.125, 0.125, 0.625], ["S", "32h", 0.1051, 0.2808, 0.8239]], "relaxed_in": "r²SCAN+rVV10", "starting_structure": "a calculated one from the Alexandria database"}, "values": {"band_gap_eV": 3.29, "gap_type": "direct", "valence_top_at": "Γ", "conduction_bottom_at": "Γ", "least_direct_gap_eV": 3.29, "band_gap_with_spin_orbit_eV": 3.29}, "ground_state": {"method": "r²SCAN+rVV10", "program": "dft", "energy_above_hull_meV_per_atom": 53, "band_gap_eV": 2.5, "magnetic_order": "none"}, "notes_on_the_results": {"notes": ["Spin–orbit coupling doesn't change the gap in r²SCAN on this structure, and so is taken not to change HSE06's."]}, "run_times": {"this_property": ["HSE06 single point with band energies (16 atoms, 24 k-points, bands at 1 k-point): 26 s on 32 vCPUs (Intel Xeon).", "r²SCAN single point, 2 runs (16 atoms): 18 s (20 k-points) and 34 s (80 k-points) on 4 vCPUs (Intel Xeon).", "r²SCAN single point with band energies (16 atoms, 20 k-points, bands at 45 k-points): 14 s on 16 vCPUs (Intel Xeon).", "r²SCAN single point with band energies (16 atoms, 20 k-points, bands at 4 k-points): 21 s on 4 vCPUs (Intel Xeon).", "r²SCAN+SOC single point with band energies (16 atoms, 20 k-points, with a search for the band edges over many further k-points): 14 s on 16 vCPUs (AMD EPYC).", "Together these used 26 vCPU-minutes.", "Of these, the runs added for a study of the band edges with spin–orbit coupling (methods run: r²SCAN, r²SCAN+SOC) used 12 vCPU-minutes.", "A calculation may also rest on runs that weren't added for it."]}}